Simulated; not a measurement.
{"formula": "ScZrSnC", "space_group": "P-3m1", "property": "electric field gradients and quadrupole couplings", "method": {"name": "r²SCAN", "program": "dft", "known_error": "In our tests on 74 crystals, 83 quadrupole couplings of various elements lay typically 10% from the measured ones, and within 25% four times in five, though small ones can be far off."}, "notes": ["The gradients are for atoms at rest. Vzz is the tensor's principal value of largest size. A coupling is the size of eQVzz/h, for the isotope's tabulated quadrupole moment Q (Stone, IAEA, INDC(NDS)-0833, 2021). A site's number counts its element's sites in the structure's order.", "Spin–orbit coupling is left out, which can move the gradients at and beside Sn. In our tests it moved some heavy elements' by next to nothing, and Bi's in Bi₂Se₃ by over half.", "The remaining notes are on the crystal's structure and ground state.", "r²SCAN puts grey tin, the reference for Sn, about 0.1 eV per atom too far below white tin, the metal (against the real difference in Mehl et al., arXiv:2010.07168). So a metal's formation energy can be about 0.1 eV too high for each Sn atom, as our fit to measured intermetallics also finds, with a wide scatter. That changes its energy above the hull only where elemental Sn is a competing phase."], "caution": "Some of these results are doubtful; see the notes after them.", "structure": {"cell": {"a": 3.382, "c": 14.672}, "sites": [["Sc", "2d", "1/3", "2/3", 0.0818], ["Zr", "2d", "1/3", "2/3", 0.4151], ["Sn", "2d", "1/3", "2/3", 0.7496], ["C", "1a", 0, 0, 0], ["C", "1b", 0, 0, 0.5]], "relaxed_in": "r²SCAN", "starting_structure": "a calculated one from the Open Quantum Materials Database"}, "values": {"sites": {"Sc": {"Vzz_1e21_V_per_m2": 1.71, "asymmetry": 0.0, "Vzz_axis": "along c", "isotope": "45Sc", "quadrupole_coupling_size_MHz": 9.1, "highest_NQR_line_MHz": 1.95}, "Zr": {"Vzz_1e21_V_per_m2": 2.78, "asymmetry": 0.0, "isotope": "91Zr", "quadrupole_coupling_size_MHz": 11.8, "highest_NQR_line_MHz": 3.55}, "Sn": {"Vzz_1e21_V_per_m2": -34.0, "asymmetry": 0.0}, "C1": {"Vzz_1e21_V_per_m2": 0.61, "asymmetry": 0.0}, "C2": {"Vzz_1e21_V_per_m2": 0.05, "asymmetry": 0.0}}}, "ground_state": {"method": "r²SCAN", "program": "dft", "energy_above_hull_meV_per_atom": 23, "magnetic_order": "none"}, "notes_on_the_results": {"notes": ["At Zr, Sn, C1 and C2, a coarser mesh of k-points may change the gradient by up to a quarter, or by 0.04 × 10²¹ V/m² where it is small."]}, "run_times": {"this_property": ["r²SCAN single point with electric field gradients, 2 runs (8 atoms): 4 s (1,805 k-points) and 17 s (3,042 k-points) on 16 vCPUs."]}}